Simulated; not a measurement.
{"formula": "K2Mg[B6O7(OH)6]2·4H2O", "space_group": "P-1", "property": "band gap", "method": {"name": "HSE06, without phonons or spin–orbit coupling, but for the values that name the coupling", "program": "dft"}, "values": {"band_gap_eV": 7.47, "gap_type": "direct", "valence_top_at": "Γ", "conduction_bottom_at": "Γ", "least_direct_gap_eV": 7.47, "band_gap_with_spin_orbit_eV": 7.47}, "structure": {"cell": {"a": 7.487, "b": 7.769, "c": 10.8, "alpha": 108.05, "beta": 95.43, "gamma": 91.24}, "sites": [["K", "2i", 0.2635, 0.6334, 0.6017], ["Mg", "1a", 0, 0, 0], ["H", "2i", 0.0227, 0.3541, 0.0368], ["H", "2i", 0.1206, 0.0497, 0.6004], ["H", "2i", 0.1195, 0.3045, 0.2678], ["H", "2i", 0.1312, 0.9713, 0.7849], ["H", "2i", 0.1911, 0.2848, 0.7652], ["H", "2i", 0.2773, 0.4664, 0.862], ["H", "2i", 0.2796, 0.1889, 0.1058], ["H", "2i", 0.3051, 0.9679, 0.8745], ["H", "2i", 0.3893, 0.4291, 0.0594], ["H", "2i", 0.4004, 0.306, 0.6326], ["B", "2i", 0.1151, 0.5676, 0.296], ["B", "2i", 0.1331, 0.8963, 0.3557], ["B", "2i", 0.1685, 0.6993, 0.1183], ["B", "2i", 0.3342, 0.0153, 0.2065], ["B", "2i", 0.3625, 0.155, 0.4452], ["B", "2i", 0.4595, 0.7596, 0.0434], ["O", "2i", 0.0256, 0.7499, 0.0375], ["O", "2i", 0.0517, 0.0598, 0.6748], ["O", "2i", 0.0987, 0.4168, 0.336], ["O", "2i", 0.115, 0.5519, 0.1657], ["O", "2i", 0.133, 0.7309, 0.3908], ["O", "2i", 0.1801, 0.9202, 0.8543], ["O", "2i", 0.2063, 0.1142, 0.1436], ["O", "2i", 0.2265, 0.8656, 0.2319], ["O", "2i", 0.2309, 0.0415, 0.4611], ["O", "2i", 0.2741, 0.3869, 0.7725], ["O", "2i", 0.3242, 0.6389, 0.0442], ["O", "2i", 0.407, 0.299, 0.0365], ["O", "2i", 0.4237, 0.1345, 0.3268], ["O", "2i", 0.4415, 0.2967, 0.548], ["O", "2i", 0.4668, 0.936, 0.1176]], "relaxed_in": "r²SCAN", "starting_structure": "a calculated one from the Materials Project"}, "ground_state": {"method": "r²SCAN", "program": "dft", "energy_above_hull_meV_per_atom": 0, "band_gap_eV": 6.26, "magnetic_order": "none"}, "notes_on_the_results": {"notes": ["Spin–orbit coupling doesn't change the gap in r²SCAN on this structure, and so is taken not to change HSE06's."], "on_the_method": {"known_error": "In our tests on 19 crystals other than halides to which it gave over 6 eV, HSE06 missed the measured gap, mostly an edge of absorption, by 0.65 eV on average, and was usually too narrow."}}, "run_times": {"this_property": ["HSE06 single point with band energies (65 atoms, 12 k-points, bands at 6 k-points): 36 s on 16 vCPUs (AMD EPYC).", "r²SCAN+SOC single point with band energies (65 atoms, 18 k-points, with a search for the band edges over many further k-points): 38 s on 16 vCPUs (AMD EPYC).", "Together these used 20 vCPU-minutes.", "Of these, the runs added for a study of the band edges with spin–orbit coupling (methods run: r²SCAN+SOC) used 10 vCPU-minutes.", "A calculation may also rest on runs that weren't added for it."]}}